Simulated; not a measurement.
{"material": "amorphous SiO₂/largely crystalline HfO₂ with an oxide layer of 50% Nb and 50% Tm, at 10.9×10¹⁴ cations/cm²", "family": "thinner and thicker dipole layers between amorphous silica and largely crystalline hafnia", "design": {"dopant": "Nb", "codopant": "Tm", "share": 50, "cations": 12}, "added_cations_1e14_per_cm2": {"Nb": 5.44, "Tm": 5.44}, "method": "Learned potentials made this structure. NEP89 quenched the two films, and PET-MAD relaxed them, and then, with every mass set to 25 u, melted the middle of the stack at 5000 K, held it at 3200 K for 4.5 ps, cooled it to 1400 K in 9 ps and then to 100 K, and relaxed it. r²SCAN in our DFT code at 500 eV (PAW, Γ point, dipole correction) then relaxed it for up to 12 steps, towards 0.12 eV/Å. Atoms tagged 0 stayed where the potentials put them, and those tagged 2 moved as one body. The undoped stacks' and crystalline oxides' values were calculated beforehand in our DFT code, with the same PAW files. A threshold shift is the vacuum step of a blank, which is the same stack with a layer of HfO₂, less this stack's. The learned potential is poor for open 4f shells, so it melted Lu in place of Tm, and only the DFT relaxation tells the two apart. There Tm is trivalent, with its 4f electrons held in the core, so their levels are left out of the gap. The blank's layer has as many cations as this one. What HSE06 adds to the blank is taken from a blank with eight. No cell was tested for whether bonds still join the silica to the hafnia.", "check_against_measurements": "At this dose the method failed its check. With La, Al and Y, mean shifts from the blank were 0.37 V off, where predicting no shift gives 0.29, though the three came out in the measured order. From the stack with no layer, which wasn't the check's zero, they were 0.20 V off. The measured values were interpolated or scaled from other doses, and the other elements and quantities are unchecked at this one. No measured shift was compared for Nb. No measured shift was compared for Tm.", "limits": "There is no silicon channel, gate metal or fixed charge, and the layer was put at the interface by hand. The potentials have no explicit long-range electrostatics. PET-MAD's energies favour large dipoles more than r²SCAN's do, so it probably exaggerates differences between layers. The slab's free faces can set its gap. The melt's height is fixed by an assumed volume for each oxide, which the added thickness mostly repeats.", "note": "This is one small glass. Its step scatters from glass to glass by 0.6 to 1.2 V, depending on the layer, so only the mean of many is a prediction. A state's shares are as our DFT code divides it among the atoms, and another division would give other shares.", "caution": "Some of these results are doubtful; see the notes after them.", "zero_of_the_shifts": "The blank only adds HfO₂ to HfO₂, which should shift nothing, yet its vacuum step lies 0.41 ± 0.05 V from that of the stack with no layer, for an unknown cause. So the zero of these shifts is unsure by about that much, and those from the blank were mostly more negative than the measured ones. This layer's mean shift is negative from the blank and positive from the stack with no layer, so the calculation doesn't show which way it moves a threshold.", "threshold_shift_of_all_cells_V": {"mean": -0.107, "standard_error": 0.078, "cells": 128, "mean_from_the_stack_with_no_layer": 0.303}, "r2SCAN": {"vacuum_step_hafnia_less_silica_eV": -0.266, "slab_gap_eV": 3.007, "highest_filled_state_shares": {"Si": 0.0, "O": 0.94, "Hf": 0.04, "Tm": 0.02, "Nb": 0.01}, "lowest_empty_state_shares": {"Si": 0.0, "O": 0.3, "Hf": 0.04, "Tm": 0.02, "Nb": 0.63}, "threshold_shift_V": -1.048, "largest_force_left_eV_per_angstrom": 0.085, "dopants": {"Nb": {"effective_coordination_number": 4.84, "oxygen_bond_angstrom": 1.923, "share_of_its_oxygens_on_Si": 0.14, "share_of_its_oxygens_on_Hf": 0.45}, "Tm": {"effective_coordination_number": 5.49, "oxygen_bond_angstrom": 2.201, "share_of_its_oxygens_on_Si": 0.14, "share_of_its_oxygens_on_Hf": 0.54}}, "Si_O_Si_bridges": 45, "oxygens_on_one_Si": 6, "O_O_bonds": 0}, "structure_from_the_learned_potentials": {"cell_angstrom": [10.5, 10.5, 31.0], "elements": "Si Si Si Si O Si O O O O O O O O Si O Si O O O O Si Si O Si O Si Si O Si O Si O O Si O O Si Si O Si O O O Si O Si O O O O O O O O Si O O O Si O O O O O O Si O O O Si O O O O Hf Hf Hf O O Hf O Hf O Hf O O Hf O O Hf Hf O O Hf Hf O O Hf Hf O O O O Hf O O Hf O Hf O O Hf O O O O O O O Hf O O O O Hf Hf O O O O O Hf Hf O O O O O O O O Hf Hf Tm O O O O O Nb O O O O O Tm Tm O Tm Nb Tm O O O Nb O O O Nb O Tm Nb O O Nb O O O O", "tags": "101101010100101010011001100100000010100100011100110111110010110101011110122222222111122111122121111111221112212121212212111211212211122212122222111111111111111111111111111111111111", "positions_angstrom": [[6.868, 8.838, 13.83], [0.029, 0.477, 6.356], [4.212, 1.22, 11.189], [1.388, 1.051, 9.991], [0.359, 4.674, 5.717], [9.396, 2.535, 11.139], [9.82, 3.483, 7.739], [8.734, 1.24, 11.861], [0.684, 6.24, 7.927], [7.141, 9.684, 12.427], [0.181, 1.954, 5.705], [3.672, 9.9, 8.008], [10.223, 7.562, 10.142], [10.15, 7.222, 5.728], [4.534, 3.882, 9.663], [7.643, 7.976, 5.806], [10.297, 6.181, 9.266], [6.54, 6.491, 7.604], [8.519, 3.264, 5.436], [4.887, 10.48, 10.347], [1.413, 8.051, 12.204], [5.299, 6.483, 8.616], [2.772, 0.63, 7.407], [4.284, 4.691, 13.028], [8.448, 10.152, 11.589], [7.267, 3.893, 7.658], [9.726, 9.904, 8.877], [3.211, 5.217, 11.91], [4.418, 3.445, 8.108], [9.18, 8.419, 6.233], [9.658, 9.838, 5.557], [4.358, 3.107, 6.537], [4.987, 6.878, 5.525], [2.139, 1.494, 8.635], [0.228, 4.983, 11.934], [1.559, 10.446, 6.565], [7.04, 5.61, 15.439], [0.732, 6.16, 6.297], [6.57, 6.749, 6.016], [5.221, 8.004, 9.239], [3.713, 6.039, 6.188], [9.44, 8.628, 7.852], [3.912, 6.239, 7.792], [4.913, 2.546, 10.524], [4.238, 9.292, 9.414], [3.577, 6.76, 11.682], [8.556, 4.02, 8.613], [9.779, 0.637, 7.801], [4.338, 1.359, 12.836], [9.94, 6.372, 12.469], [2.232, 6.563, 5.795], [0.297, 2.125, 10.461], [5.488, 5.234, 9.661], [9.57, 9.115, 12.171], [8.426, 3.159, 9.985], [10.406, 7.827, 11.744], [7.074, 5.351, 5.365], [8.817, 5.601, 8.936], [9.746, 3.73, 12.217], [9.993, 3.36, 6.128], [0.464, 5.151, 10.34], [2.585, 1.059, 11.076], [3.708, 4.437, 5.84], [0.607, 10.127, 9.741], [3.584, 1.677, 6.448], [1.725, 4.92, 12.568], [7.146, 3.866, 6.034], [3.23, 4.41, 10.5], [2.948, 8.774, 10.234], [8.492, 9.986, 9.955], [2.944, 8.244, 11.755], [5.812, 2.971, 5.804], [0.716, 0.163, 21.944], [0.736, 6.526, 25.582], [7.74, 6.526, 25.575], [4.24, 10.407, 24.104], [5.989, 2.572, 25.205], [7.739, 10.409, 24.106], [5.989, 4.042, 23.812], [9.491, 6.571, 23.619], [9.488, 2.571, 25.211], [2.584, 3.027, 19.865], [4.367, 9.494, 20.058], [5.954, 5.489, 20.052], [0.721, 9.449, 20.165], [5.99, 6.57, 23.619], [9.49, 4.043, 23.821], [4.324, 4.153, 20.378], [1.25, 1.845, 17.144], [0.738, 2.743, 21.669], [5.202, 5.977, 14.499], [7.74, 5.157, 24.102], [7.735, 3.719, 25.632], [0.753, 7.951, 21.669], [0.739, 5.159, 24.107], [7.675, 4.188, 20.267], [4.148, 0.19, 21.761], [7.707, 7.979, 21.77], [0.759, 4.216, 20.19], [2.432, 1.586, 21.477], [9.427, 5.523, 19.879], [7.806, 9.363, 18.317], [2.486, 1.323, 23.622], [2.488, 9.295, 23.821], [9.509, 1.61, 21.508], [6.223, 0.228, 20.092], [1.975, 0.588, 19.767], [0.737, 10.409, 24.108], [5.991, 1.32, 23.622], [5.955, 6.855, 21.522], [2.485, 6.574, 23.624], [5.766, 9.747, 14.661], [4.239, 5.158, 24.103], [5.236, 3.881, 15.363], [4.241, 6.524, 25.577], [2.526, 8.452, 19.957], [9.488, 9.294, 23.816], [4.24, 3.717, 25.63], [0.116, 9.538, 18.06], [5.99, 9.292, 23.815], [6.016, 1.587, 21.526], [7.817, 0.133, 21.977], [4.137, 10.416, 18.376], [0.738, 1.277, 25.582], [9.383, 0.35, 19.956], [9.5, 6.839, 21.49], [2.489, 2.571, 25.208], [4.431, 3.914, 18.119], [7.738, 8.968, 25.632], [0.736, 8.969, 25.633], [3.321, 6.779, 14.57], [0.733, 5.439, 21.854], [2.536, 6.948, 21.474], [2.488, 7.822, 25.209], [4.24, 8.966, 25.631], [0.739, 3.72, 25.635], [1.949, 7.321, 17.092], [7.739, 1.277, 25.581], [4.231, 5.425, 21.994], [4.238, 1.275, 25.576], [2.489, 4.044, 23.818], [9.488, 1.322, 23.625], [5.989, 7.82, 25.205], [9.488, 7.821, 25.205], [9.872, 1.353, 17.961], [0.294, 7.847, 14.78], [9.407, 8.333, 20.084], [6.16, 7.402, 13.493], [6.057, 8.281, 19.966], [4.836, 6.16, 16.698], [7.699, 9.386, 20.335], [7.796, 2.711, 21.73], [4.222, 2.691, 21.79], [9.49, 3.053, 16.762], [2.535, 4.112, 16.043], [3.923, 1.378, 15.49], [3.404, 3.097, 14.342], [8.966, 6.571, 14.777], [8.115, 8.565, 14.787], [2.772, 5.497, 17.7], [1.998, 7.854, 15.373], [3.114, 1.642, 18.049], [2.669, 5.589, 19.916], [10.35, 5.056, 15.488], [6.001, 2.975, 20.039], [5.848, 4.616, 16.982], [9.523, 2.991, 19.773], [3.666, 9.246, 12.771], [7.772, 5.425, 21.932], [4.1, 10.456, 14.312], [7.406, 4.399, 18.094], [9.388, 5.132, 17.578], [9.094, 9.069, 17.045], [4.266, 7.95, 21.718], [0.871, 4.579, 18.158], [0.725, 3.354, 15.888], [1.281, 2.583, 14.327], [9.053, 0.232, 16.302], [9.087, 7.104, 16.85], [2.714, 9.606, 15.278]]}, "structure_after_r2SCAN": {"cell_angstrom": [10.5, 10.5, 31.0], "elements": "Si Si Si Si O Si O O O O O O O O Si O Si O O O O Si Si O Si O Si Si O Si O Si O O Si O O Si Si O Si O O O Si O Si O O O O O O O O Si O O O Si O O O O O O Si O O O Si O O O O Hf Hf Hf O O Hf O Hf O Hf O O Hf O O Hf Hf O O Hf Hf O O Hf Hf O O O O Hf O O Hf O Hf O O Hf O O O O O O O Hf O O O O Hf Hf O O O O O Hf Hf O O O O O O O O Hf Hf Tm O O O O O Nb O O O O O Tm Tm O Tm Nb Tm O O O Nb O O O Nb O Tm Nb O O Nb O O O O", "tags": "101101010100101010011001100100000010100100011100110111110010110101011110122222222111122111122121111111221112212121212212111211212211122212122222111111111111111111111111111111111111", "positions_angstrom": [[6.873, 8.627, 13.726], [0.029, 0.477, 6.356], [4.272, 1.166, 11.141], [1.408, 1.034, 9.999], [0.359, 4.674, 5.717], [9.384, 2.494, 11.13], [9.82, 3.483, 7.739], [8.706, 1.206, 11.85], [0.684, 6.24, 7.927], [7.159, 9.56, 12.381], [0.181, 1.954, 5.705], [3.672, 9.9, 8.008], [10.273, 7.553, 10.119], [10.15, 7.222, 5.728], [4.543, 3.861, 9.654], [7.643, 7.976, 5.806], [10.304, 6.167, 9.263], [6.54, 6.491, 7.604], [8.519, 3.264, 5.436], [4.945, 10.452, 10.282], [1.452, 8.022, 12.191], [5.299, 6.483, 8.616], [2.772, 0.63, 7.407], [4.289, 4.598, 12.86], [8.457, 10.109, 11.586], [7.267, 3.893, 7.658], [9.726, 9.904, 8.877], [3.186, 5.161, 11.812], [4.418, 3.445, 8.108], [9.18, 8.419, 6.233], [9.658, 9.838, 5.557], [4.358, 3.107, 6.537], [4.987, 6.878, 5.525], [2.139, 1.494, 8.635], [0.228, 4.937, 11.881], [1.559, 10.446, 6.565], [7.047, 5.363, 15.285], [0.732, 6.16, 6.297], [6.57, 6.749, 6.016], [5.239, 8.0, 9.223], [3.713, 6.039, 6.188], [9.44, 8.628, 7.852], [3.912, 6.239, 7.792], [4.943, 2.528, 10.512], [4.249, 9.275, 9.391], [3.554, 6.684, 11.506], [8.556, 4.02, 8.613], [9.779, 0.637, 7.801], [4.471, 1.188, 12.766], [9.949, 6.339, 12.37], [2.232, 6.563, 5.795], [0.302, 2.087, 10.481], [5.482, 5.224, 9.658], [9.624, 9.114, 12.138], [8.429, 3.126, 9.964], [10.443, 7.813, 11.726], [7.074, 5.351, 5.365], [8.817, 5.601, 8.936], [9.721, 3.709, 12.183], [9.993, 3.36, 6.128], [0.456, 5.089, 10.286], [2.637, 1.032, 11.049], [3.708, 4.437, 5.84], [0.618, 10.118, 9.723], [3.584, 1.677, 6.448], [1.721, 4.886, 12.499], [7.146, 3.866, 6.034], [3.184, 4.336, 10.411], [2.944, 8.768, 10.185], [8.497, 9.968, 9.947], [2.968, 8.173, 11.682], [5.812, 2.971, 5.804], [0.747, -0.369, 21.504], [0.762, 5.981, 25.146], [7.765, 5.981, 25.139], [4.265, 9.862, 23.668], [6.014, 2.027, 24.769], [7.764, 9.864, 23.67], [6.014, 3.497, 23.376], [9.517, 6.026, 23.183], [9.514, 2.026, 24.775], [2.611, 2.532, 19.466], [4.45, 8.944, 19.635], [5.979, 4.966, 19.573], [0.737, 8.94, 19.702], [6.016, 6.025, 23.183], [9.515, 3.498, 23.385], [4.342, 3.63, 19.987], [1.364, 1.491, 16.65], [0.765, 2.228, 21.276], [5.193, 5.795, 14.395], [7.765, 4.612, 23.666], [7.76, 3.174, 25.196], [0.767, 7.439, 21.243], [0.765, 4.614, 23.671], [7.709, 3.634, 19.871], [4.136, -0.34, 21.296], [7.748, 7.458, 21.345], [0.793, 3.703, 19.811], [2.427, 1.046, 21.029], [9.455, 4.99, 19.493], [7.814, 8.896, 17.905], [2.511, 0.778, 23.186], [2.513, 8.75, 23.385], [9.537, 1.07, 21.092], [6.237, -0.317, 19.692], [1.794, 0.189, 19.257], [0.762, 9.864, 23.672], [6.016, 0.774, 23.186], [6.004, 6.316, 21.078], [2.511, 6.028, 23.188], [5.81, 9.492, 14.642], [4.264, 4.613, 23.667], [5.277, 3.676, 15.089], [4.266, 5.979, 25.141], [2.558, 7.989, 19.573], [9.513, 8.749, 23.38], [4.265, 3.172, 25.194], [0.161, 9.109, 17.61], [6.015, 8.746, 23.379], [6.018, 1.054, 21.101], [7.854, -0.408, 21.548], [4.11, 9.928, 18.012], [0.764, 0.732, 25.146], [9.369, -0.185, 19.542], [9.535, 6.327, 21.07], [2.514, 2.026, 24.772], [4.413, 3.491, 17.735], [7.763, 8.423, 25.196], [0.761, 8.424, 25.197], [3.333, 6.693, 14.393], [0.757, 4.925, 21.451], [2.56, 6.467, 21.079], [2.513, 7.277, 24.773], [4.265, 8.421, 25.195], [0.764, 3.174, 25.199], [1.957, 6.994, 16.896], [7.764, 0.731, 25.145], [4.291, 4.907, 21.57], [4.264, 0.73, 25.14], [2.514, 3.499, 23.382], [9.514, 0.777, 23.189], [6.015, 7.275, 24.769], [9.513, 7.275, 24.769], [10.053, 0.925, 17.605], [0.264, 7.661, 14.674], [9.442, 7.794, 19.631], [6.188, 7.199, 13.348], [6.125, 7.723, 19.509], [4.841, 5.874, 16.519], [7.754, 8.86, 19.905], [7.814, 2.162, 21.305], [4.23, 2.155, 21.377], [9.581, 2.638, 16.377], [2.515, 3.917, 15.625], [4.006, 1.221, 15.373], [3.491, 2.874, 14.062], [8.929, 6.237, 14.537], [8.151, 8.294, 14.623], [2.78, 5.12, 17.375], [1.978, 7.691, 15.248], [3.177, 1.211, 17.633], [2.675, 5.09, 19.559], [10.315, 4.696, 15.083], [6.011, 2.445, 19.624], [5.883, 4.299, 16.759], [9.568, 2.464, 19.373], [3.777, 9.121, 12.674], [7.771, 4.893, 21.5], [4.165, 10.249, 14.256], [7.464, 3.865, 17.722], [9.411, 4.695, 17.23], [9.095, 8.694, 16.61], [4.326, 7.428, 21.283], [0.902, 4.118, 17.772], [0.76, 3.018, 15.49], [1.38, 2.284, 13.922], [9.072, -0.084, 15.986], [9.128, 6.696, 16.574], [2.74, 9.451, 15.171]]}, "notes_on_the_results": {"known_limit": "Where our DFT code holds a lanthanide's 4f shell in the core, it uses pslibrary's PAW files with an added f projector. That projector was set by agreement with VASP, so a repeat in VASP isn't wholly independent. "}, "run_times": ["melt and quench of 2 cells with the learned potential PET-MAD, 64 runs (180 atoms): 2,581 to 5,042 s each on 4 vCPUs (AMD EPYC, Intel Xeon).", "r²SCAN relaxation in our DFT code, 128 runs (180 atoms): 157 to 736 s each on 16 vCPUs (AMD EPYC, Intel Xeon).", "HSE06 single point in our DFT code, 4 runs (180 atoms): 952 to 1,019 s each on 16 vCPUs (AMD EPYC)."]}